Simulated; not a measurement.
{"formula": "NaLiBaGeS4", "space_group": "I-4", "property": "orbital make-up of the electronic states", "method": {"name": "r²SCAN, with Löwdin's projections of the states", "program": "our DFT code", "known_error": "In our tests on 61 crystals, our DFT code and VASP agreed within 0.05 eV on a centre and 1 point on a share nine times in ten, but another choice of orbitals often changes a share by 10 to 60% of itself, and typically moves a centre by 0.1 eV, or by 0.3 for an early metal's d and 0.7 for a metal's p."}, "notes": ["Our DFT code projects the states on free atoms' orbitals, made orthogonal by Löwdin's method, and our own script averages over energy, so counts and shares are approximate.", "A shell's centre is the mean energy of the middle 80% of its filled states, over all its element's atoms, and its marks are the means around their 10% and 90% points. Its count includes its share of the bonds, so a formally empty shell has one too.", "Energies are from the valence-band top, and states are counted down to −17 eV. A shell may have gaps between its marks, so its centre is a mean and needn't be a level. Weight in a distant band can pull a mark far out, and the centre too.", "The shares of the highest filled and the lowest empty state are means over any states that are degenerate with them. Those within 0.3 eV can differ, since a flatter band nearby can outweigh that state.", "The rest of the states lies in shells that aren't named, such as most elements' outer s, or in no orbital, as between the atoms. Most metals' empty p shells aren't projected on, so their neighbours' counts and shares take in part of that weight.", "The empty d shell of Ba is projected on for the shares, and not for the counts.", "The d shell of Ba is wide enough to take in part of the neighbours' states, so its weight in the filled states can be too high.", "These states are calculated without spin–orbit coupling, which would split Ba 5p.", "The remaining notes are on the crystal's structure and ground state.", "The gap in r²SCAN is typically 20 to 30% too narrow, by our tests."], "values": {"filled_shells": {"Ba 5p": {"electrons_per_atom": 6.0, "centre_eV": -11.88, "lower_mark_eV": -12.4, "upper_mark_eV": -11.1}, "Ge 4s": {"electrons_per_atom": 1.2, "centre_eV": -9.45, "lower_mark_eV": -13.4, "upper_mark_eV": -6.5}, "Ge 4p": {"electrons_per_atom": 2.2, "centre_eV": null, "lower_mark_eV": null, "upper_mark_eV": -2.6}, "S 3p": {"electrons_per_atom": 5.0, "centre_eV": -1.52, "lower_mark_eV": -4.0, "upper_mark_eV": -0.4}}, "shares_within_0.3_eV_of_the_valence_band_top_percent": {"S 3p": 96, "Ba 5d": 1, "the rest": 2}, "shares_within_0.3_eV_of_the_conduction_band_bottom_percent": {"S 3p": 33, "Ge 4s": 30, "Ba 5d": 27, "the rest": 9}, "shares_of_the_highest_filled_state_percent": {"S 3p": 98, "the rest": 1}, "shares_of_the_lowest_empty_state_percent": {"Ba 5d": 31, "Ge 4s": 30, "S 3p": 30, "the rest": 8}}, "structure": {"cell": {"a": 6.873, "c": 8.029}, "sites": [["Na", "2a", 0, 0, 0], ["Li", "2b", 0, 0, 0.5], ["Ba", "2c", 0, 0.5, 0.25], ["Ge", "2d", 0, 0.5, 0.75], ["S", "8g", 0.1716, 0.2953, 0.5939]], "relaxed_in": "r²SCAN", "starting_structure": "a calculated one from the Open Quantum Materials Database"}, "ground_state": {"method": "r²SCAN", "program": "our DFT code", "energy_above_hull_meV_per_atom": 0, "magnetic_order": "none"}, "notes_on_the_results": {"notes": ["Part of Ge 4p lies far down, among the s bands, which pull its lower mark down to −11.9 eV, and can pull its centre too, which comes out at −5.73 eV, so neither is given as a value.", "The highest energy at which Ba 5p holds most of the states is −11.70 eV, with no empty range between that and the next filled states."]}, "run_times": {"this_property": ["Our DFT code, r²SCAN single point with density of states, 2 runs (8 atoms, 5×5×5 k-mesh, 12×12×12 k-mesh for the density of states): 32 to 36 s each on 16 vCPUs (Intel Xeon).", "Of these, the runs added for the analysis of the shells (methods run: r²SCAN) used 9.6 vCPU-minutes.", "Of these, the runs added for the analysis of the band edges (methods run: r²SCAN) used 8.5 vCPU-minutes.", "A calculation may also rest on runs that weren't added for it."]}}